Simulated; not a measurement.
{"title": "A matched pair for the selective deposition of ZrO₂: Zr(NMe₂)₄, with SiMe₃(NMe₂) as the inhibitor, on Cu(111) and on ZrO₂", "precursor": "Zr(NMe₂)₄ [tetrakis(dimethylamido)zirconium]", "inhibitor": "SiMe₃(NMe₂) [(dimethylamino)trimethylsilane]", "co-reactant": "H₂O [water]", "series": ["Selective deposition: Zr(NMe₂)₄ [tetrakis(dimethylamido)zirconium], after each inhibitor, on two surfaces. The first is bare Cu(111), and the second is hydroxylated monoclinic ZrO₂(-111), with 4.5 bridging OH per nm²"], "method": "Plane-wave PAW DFT, on periodic slabs. Learned potentials quenched any glass and proposed the poses and paths, and r²SCAN+rVV10 refined the lowest, so it gives the structures, bond lengths and charges. The other functionals' energies are single points on those structures, with hybrids only where the slab has a gap. A lower pose or path may exist, and only a few sorts of first reaction were searched. On a layer those were up to three sorts at what is left of the surface, and one attack on the inhibitor.", "known_errors": "Such calculations failed our test of whether they predict a measured selectivity. A kinetic rule, which we fixed beforehand, turned their energies into a call of growth on one surface, on the other, or with no selectivity. It was right for 22 of 50 published cases (44%), where always saying “no selectivity” is right for 25. Of the 25 selective cases it got 6 and had 3 backwards, and it called 9 of the other 25 selective. Where all the functionals agreed it was right for 19 of 38. On 24 further cases it got 11, as does that same guess. This tests the slabs, the energies and that rule together, and says nothing of any one energy's accuracy. The simpler comparisons of rates that are given here weren't tested themselves, and neither they nor the methods' agreement should be read as a forecast of whether or where a film grows. Each surface is one small, ideal patch, which is taken to stay as it is. A rate is that of the most reactive site that was found, however scarce, so a face with few such sites can seem as reactive as one with many. Steps, grain boundaries, dirt, later reactions, the precursor's decomposition in the gas and the growth of nuclei are left out, so a ratio of first steps' rates isn't a film's selectivity. This method's transition states missed our check against measurements: r²SCAN+rVV10 put 18 of 19, mostly of small molecules on silicon and metals, lower against the gas than experiments do, and was off by 0.38 eV on average (76% of their mean size, or 3.7 decades in a rate at 250 °C), and rev-vdW-DF2 by 0.30 eV (59%). A second check judged r²SCAN+rVV10's mean errors by pass marks that we fixed beforehand. Its measurements are mostly of small molecules, and its desorptions mostly of weakly bound ones, near 200 K. The 55 free-energy barriers to desorption from metals were 22% off, mostly too high, which passes, but is no better than guessing one value for all (rev-vdW-DF2 was 30% off, mostly too low, and misses). Without Au and Ag r²SCAN+rVV10's error is 32%, which would miss. The 31 on bare oxides and graphite were 18% off, which passes (rev-vdW-DF2 was 29% off, and misses). The 20 prefactors of desorption were 1.5 decades off, mostly too high, which only just passes, but is no better than guessing one value for all. The 16 free-energy barriers to a first reaction on metals were 26% off, mostly too low, which misses (rev-vdW-DF2 was 26% off, mostly too low, and misses). The 14 free-energy barriers to a layer's decomposition on metals were 51% off, mostly too high, which misses, and is no better than guessing one value for all (rev-vdW-DF2 was 50% off, and misses). The worst was four times too high, in a perfect layer that left its fragments no free site, and 3 more layers gave no value. The 10 chances that a precursor reacts at a collision were 4.2 decades off, too high in 8, which misses, and is no better than guessing one value for all (rev-vdW-DF2 was 4.0 decades off, too high in 8, and misses). About half of those references are our estimates from the dose that saturates a face, whereas the calculation is for its best site. The 12 chances that H₂ or CH₄ reacts at a collision with a metal were 1.6 decades off, too high in 12, which passes (rev-vdW-DF2 was 1.0 decades off, too high in 10, and passes). The 43 full layers' densities were 27% off, which misses. On metals the outcome was right for 42 of 43 molecules that react on heating, and 18 of 27 that leave whole, which misses. Another 5 of its slowest cases hadn't ended. No rate was checked for a precursor of Mo, Ru or Hf, on a native oxide, or for any precursor on a layer.", "definitions": "Energies are electronic ones, in eV, with no zero-point term. A binding energy, a top and a reaction energy count from the surface and the molecule apart, and are negative where they lie lower. A reaction's top is its highest saddle, or what stands in for one, and its products may lie higher still. Its barrier is that top above the whole molecule's bound state, as it's given. No barrier was searched between that state and the gas or a path's start, so the desorption barrier is taken as the binding's size. A reaction's values are those of the site where its path was followed, and its product may lie lower at another. A table of the fastest reaction's rates takes each method's own fastest at each temperature. But on a layer each reaction's way in from the gas was followed too, and gives the top where it's the harder step. A layer's loss counts from the intact layer, with any co-reactant apart. It's that of one of the better-held molecules, so a weaker one may go sooner, and the last ones later. A method that has no value for it is given r²SCAN+rVV10's in the fates. Those and the uptakes are a freshly dosed layer's, before any co-reactant. A star marks what is bound to the surface, and ·H a molecule or ligand that has taken up a hydrogen.", "rates": {"about": "Rates are by transition-state theory, from each named method's energies on r²SCAN+rVV10's structures, with a value for each temperature. The spread is the range of the methods' logarithms. rev-vdW-DF2 and optB88-vdW are close kin, so their agreement shows little. Gases are ideal, with their translation, rigid rotation, symmetry number and spin. Calculated vibrations are r²SCAN+rVV10's harmonic ones, of the whole molecule and of the surface's light atoms that it engages. A small imaginary one counts as real, and any under 50 cm⁻¹ is raised to that. Estimated vibrations come from a rule of ours, which turns a gas's rigid motions into soft vibrations and is fitted to calculated ones, so their prefactors are only typical ones. On 919 calculated states, most of them outside that fit, it misses the free energy's thermal part by 12% on average (about 13-fold in a rate at 280 °C), and by far more with bulky ligands, so it's shifted to match a like calculated state where there is one. For a bulky precursor that is bonded or reacting on an insulator's layer, that shift instead comes from fits of ours to how tightly its structure is held, made on about 4,000 calculated states. With each face left out in turn, they miss those states' thermal part by 5% on average (about threefold in a rate at 250 °C). They're less sure in the most crowded states, and at a top that is no saddle. Every site is taken to cover 0.2 nm², to match the calculated one, to ignore its neighbours and to trap each molecule that strikes it while it's empty. Desorption follows from that by detailed balance. “At once” marks a constant over kT/h, about 10¹³ s⁻¹, where this theory fails and no spread is given. A reaction's rate is how fast an unreacted site is converted for good, if that were its only reaction. A product can fall back until its by-product leaves, or until a further step uses it up, which is assumed to take a second. Only the time that a site spends unreacted is counted, so a rate can exceed that step's. A layer's group that leaves as a molecule counts as lost only once it's in the gas. An H atom that splits off an arriving molecule on a metal is assumed not to return. The rate includes the wait for a molecule, so it can't exceed the collisions, and methods that all reach that limit may still differ on the barrier. Tunnelling, other conformers and a weakly bound molecule's free gliding are left out, so the spread isn't the whole error. These are single steps on an ideal face, and not rates of growth.", "celsius": [150, 250, 350], "pressures_Pa": {"precursor": 10, "inhibitor": 100, "co-reactant": 100}}, "surfaces": {"Cu(111)": {"is": "bare Cu(111)", "work_function_eV": {"r²SCAN+rVV10": 4.93}}, "ZrO₂": {"is": "hydroxylated monoclinic ZrO₂(-111), with 4.5 bridging OH per nm²", "note": "Every OH bridges two Zr, whereas half of those on the like face of HfO₂ are terminal, so the two differ in their sites as well as their cation.", "slab's_band_edges_from_the_vacuum_eV": {"r²SCAN+rVV10": {"highest_filled": -6.52, "lowest_empty": -2.09}, "HSE06-D3(BJ)": {"highest_filled": -7.22, "lowest_empty": -1.67}}}}, "precursor_on_the_clean_surfaces": {"Cu(111)": {"cell": "0.88 nm², 64 atoms before the gas, 4×4 k-points and 510 eV", "doubts": ["Some of these results are doubtful; see the notes after them."], "whole_molecule": {"held_by": "2 bonds between its N and the face's Cu and 4 bonds between its Zr and the face's Cu", "shortest_distances_Å": {"its N to the face's Cu": 2.04, "its Zr to the face's Cu": 2.91}, "its_most_stretched_bond": "Zr–N, by 12%", "bader_charge_of_the_bound_molecule_e": 0.05, "binding_energy_eV": {"r²SCAN+rVV10": -2.07, "rev-vdW-DF2": -1.43, "optB88-vdW": -1.67, "spread": "0.64 eV (31%)"}, "vibrations": "calculated", "desorption": {"log10_prefactor_per_second_at_250_C": 22.5, "log10_rate_constant_per_second": {"r²SCAN+rVV10": [-1.3, 3.3, 6.3], "rev-vdW-DF2": [6.3, 9.4, 11.5], "optB88-vdW": [3.4, 7.1, 9.6], "spread": [7.6, 6.1, 5.2]}}}, "fastest_reaction_by_r²SCAN+rVV10_at_250_C": {"equation": "Zr(NMe₂)₄ → C₈H₂₃N₄Zr* + H*, by C–H scission", "doubts": ["Some of these results are doubtful; see the notes after them."], "sort": "scission of one of its C–H bonds", "lengths_at_its_top_Å": {"C–H, parting": 1.68}, "bader_charge_of_the_gas's_atoms_at_its_end_e": 0.09, "reaction_energy_eV": {"r²SCAN+rVV10": -1.49, "rev-vdW-DF2": -0.93, "optB88-vdW": -1.11, "spread": "0.56 eV (38%)"}, "vibrations": "calculated and estimated", "log10_prefactor_per_second_at_250_C": 14.3, "notes_on_the_results": {"doubts": ["By r²SCAN+rVV10 at 250 °C its H could return within a second, so its rate holds only if that H is carried off.", "On its path the molecule comes near its periodic image, so the values include that contact.", "Its reaction energy is that of a lower form of the product, to which no way was calculated."]}}, "other_reactions": [{"equation": "Zr(NMe₂)₄ → Zr(NMe₂)₃* + NMe₂*", "doubts": ["Some of these results are doubtful; see the notes after them."], "r²SCAN+rVV10": {"reaction_energy_eV": -1.8}, "notes_on_the_results": {"doubts": ["At 250 °C its product mostly falls back.", "On its path the molecule comes near its periodic image, so the values include that contact.", "Its reaction energy is that of a lower form of the product, to which no way was calculated."]}}], "notes_on_the_results": {"doubts": ["The bound molecule comes within 2.7 Å of its periodic image, so its energy includes that contact."]}}, "ZrO₂": {"cell": "1.33 nm², 126 atoms before the gas, 1×1 k-points and 540 eV", "doubts": ["Some of these results are doubtful; see the notes after them."], "whole_molecule": {"held_by": "2 bonds between its Zr and the face's O, 2 bonds between its N and the face's Zr and 1 hydrogen bond between its N and the face's H", "shortest_distances_Å": {"its Zr to the face's O": 2.18, "its N to the face's Zr": 2.41, "its N to the face's H": 1.94}, "its_most_stretched_bond": "Zr–N, by 14%", "bader_charge_of_the_bound_molecule_e": 0.07, "binding_energy_eV": {"r²SCAN+rVV10": -3.07, "rev-vdW-DF2": -2.44, "optB88-vdW": -2.83, "HSE06-D3(BJ)": -3.25, "ωB97M-V": -3.32, "spread": "0.88 eV (29%)"}, "vibrations": "calculated", "desorption": {"log10_prefactor_per_second_at_250_C": 25.5, "log10_rate_constant_per_second": {"r²SCAN+rVV10": [-9.2, -2.6, 1.9], "rev-vdW-DF2": [-1.7, 3.5, 7.0], "optB88-vdW": [-6.4, -0.2, 3.9], "HSE06-D3(BJ)": [-11.4, -4.3, 0.5], "ωB97M-V": [-12.2, -5.0, -0.1], "spread": [10.5, 8.5, 7.1]}}}, "fastest_reaction_by_r²SCAN+rVV10_at_250_C": {"equation": "O–H* + Zr(NMe₂)₄ → O–Zr(NMe₂)₃* + HNMe₂", "doubts": ["Its top is the highest structure on the lowest way through all that DFT's search calculated, and may be no true saddle.", "Some of these results are doubtful; see the notes after them."], "sort": "exchange of its NMe₂ with the face's O–H", "lengths_at_its_top_Å": {"O–H, parting": 1.18, "H–N, forming": 1.37, "Zr–O, forming": 2.15}, "reaction_energy_with_the_by_product_in_the_gas_eV": {"r²SCAN+rVV10": -3.21, "rev-vdW-DF2": -2.76, "optB88-vdW": -3.01, "HSE06-D3(BJ)": -3.55, "ωB97M-V": -3.41, "spread": "0.79 eV (25%)"}, "desorption_barrier_of_the_by_product_eV": {"r²SCAN+rVV10": 0.7, "rev-vdW-DF2": 0.63, "optB88-vdW": 0.76, "HSE06-D3(BJ)": 0.72, "ωB97M-V": 0.69, "spread": "0.13 eV (19%)"}, "vibrations": "calculated", "log10_prefactor_per_second_at_250_C": 13.0, "notes_on_the_results": {"doubts": ["An approximate top stands in for its transition state, so its rate is rough."]}}, "other_reactions": [{"equation": "Zr(NMe₂)₄ → Zr(NMe₂)₃* + NMe₂*, with further changes of bonds", "doubts": ["Some of these results are doubtful; see the notes after them."], "r²SCAN+rVV10": {"reaction_energy_eV": -4.16}, "notes_on_the_results": {"doubts": ["Another proposed path, which might be lower, came to nothing in DFT.", "Bonds other than its own changed too, and the energies include that.", "A path with a saddle 0.12 eV lower was passed over, for its poorer product or its other stages."]}}], "notes_on_the_results": {"doubts": ["The face has rearranged under the bound molecule, in that 1 of its Zr–O bonds parted. The binding includes that, and no barrier to it was searched for."]}}}, "inhibitor_on_the_clean_surfaces": {"Cu(111)": {"cell": "0.88 nm², 64 atoms before the gas, 4×4 k-points and 510 eV", "whole_molecule": {"held_by": "no bond or hydrogen bond, going by distances", "shortest_distances_Å": {"its N to the face's Cu": 2.36}, "its_most_stretched_bond": "Si–N, by 4%", "bader_charge_of_the_bound_molecule_e": 0.0, "binding_energy_eV": {"r²SCAN+rVV10": -0.93, "rev-vdW-DF2": -0.66, "optB88-vdW": -0.81, "spread": "0.27 eV (29%)"}, "vibrations": "calculated", "desorption": {"log10_prefactor_per_second_at_250_C": 18.0, "log10_rate_constant_per_second": {"r²SCAN+rVV10": [7.8, 9.7, 11.0], "rev-vdW-DF2": [11.0, 12.4, "at once"], "optB88-vdW": [9.2, 10.9, 12.0], "spread": [3.2, 2.7, null]}}}, "fastest_reaction_by_r²SCAN+rVV10_at_250_C": {"equation": "SiMe₃(NMe₂) → C₅H₁₄NSi* + H*, by C–H scission", "doubts": ["Some of these results are doubtful; see the notes after them."], "sort": "scission of one of its C–H bonds", "lengths_at_its_top_Å": {"C–H, parting": 2.1}, "bader_charge_of_the_gas's_atoms_at_its_end_e": -0.26, "reaction_energy_eV": {"r²SCAN+rVV10": -0.37, "rev-vdW-DF2": -0.09, "optB88-vdW": -0.17, "spread": "0.28 eV (76%)"}, "vibrations": "calculated", "log10_prefactor_per_second_at_250_C": 13.2, "notes_on_the_results": {"doubts": ["By r²SCAN+rVV10 at 250 °C its H could return within a second, so its rate holds only if that H is carried off."]}}, "other_reactions": [{"equation": "SiMe₃(NMe₂) → SiMe₃* + NMe₂*", "r²SCAN+rVV10": {"reaction_energy_eV": -0.45}}]}, "ZrO₂": {"cell": "1.33 nm², 126 atoms before the gas, 1×1 k-points and 540 eV", "doubts": ["Some of these results are doubtful; see the notes after them."], "whole_molecule": {"held_by": "1 bond between its N and the face's Zr", "shortest_distances_Å": {"its N to the face's Zr": 2.65}, "its_most_stretched_bond": "Si–N, by 4%", "bader_charge_of_the_bound_molecule_e": 0.03, "binding_energy_eV": {"r²SCAN+rVV10": -1.12, "rev-vdW-DF2": -0.92, "optB88-vdW": -1.16, "HSE06-D3(BJ)": -1.32, "ωB97M-V": -1.22, "spread": "0.40 eV (36%)"}, "vibrations": "calculated", "desorption": {"log10_prefactor_per_second_at_250_C": 19.0, "log10_rate_constant_per_second": {"r²SCAN+rVV10": [7.2, 9.5, 11.0], "rev-vdW-DF2": [9.6, 11.5, 12.7], "optB88-vdW": [6.7, 9.1, 10.7], "HSE06-D3(BJ)": [4.9, 7.6, 9.4], "ωB97M-V": [6.0, 8.5, 10.2], "spread": [4.7, 3.9, 3.3]}}}, "fastest_reaction_by_r²SCAN+rVV10_at_250_C": {"equation": "O–H* + SiMe₃(NMe₂) → O–SiMe₃* + HNMe₂", "sort": "exchange of its NMe₂ with the face's O–H", "lengths_at_its_top_Å": {"O–H, parting": 2.22, "H–N, forming": 1.04, "Si–O, forming": 2.39}, "reaction_energy_with_the_by_product_in_the_gas_eV": {"r²SCAN+rVV10": -1.01, "rev-vdW-DF2": -0.88, "optB88-vdW": -1.02, "HSE06-D3(BJ)": -1.19, "ωB97M-V": -1.05, "spread": "0.31 eV (31%)"}, "desorption_barrier_of_the_by_product_eV": {"r²SCAN+rVV10": 0.47, "rev-vdW-DF2": 0.39, "optB88-vdW": 0.52, "HSE06-D3(BJ)": 0.52, "ωB97M-V": 0.49, "spread": "0.13 eV (28%)"}, "vibrations": "calculated", "log10_prefactor_per_second_at_250_C": 12.2}, "other_reactions": [{"equation": "SiMe₃(NMe₂) → SiMe₃* + NMe₂*", "doubts": ["Some of these results are doubtful; see the notes after them."], "r²SCAN+rVV10": {"reaction_energy_eV": -0.87}, "notes_on_the_results": {"doubts": ["At 250 °C its product mostly falls back.", "Its saddle is very loose, or another motion's.", "Its reaction energy is that of a lower form of the product, to which no way was calculated."]}}], "notes_on_the_results": {"doubts": ["The face has rearranged under the bound molecule, in that 1 of its Zr–O bonds parted. The binding includes that, and no barrier to it was searched for."]}}}, "inhibitor_layers": {"Cu(111)": {"form": "a layer of SiC₅H₁₄N from SiMe₃(NMe₂), held by C–Cu bonds (SiMe₃(NMe₂) → SiC₅H₁₄N* + ½ H₂)", "height_Å": 6.2, "bonds_to_the_face": {"C–Cu": {"for_each_molecule": 1.5, "mean_Å": 2.17}, "N–Cu": {"for_each_molecule": 0.2, "mean_Å": 2.19}}, "share_of_the_face_hidden_from_above": 0.98, "widest_opening_from_above_Å": 0.5, "widest_opening_with_one_missing_Å": 5.2, "energy_of_adding_the_first_eV": {"r²SCAN+rVV10": -0.1, "rev-vdW-DF2": 0.21, "optB88-vdW": 0.15, "spread": "0.31 eV (310%)"}, "notes_on_the_results": {"doubts": ["By r²SCAN+rVV10 this form wouldn't be taken up in 100 s at 100 Pa and then stay for a second, between 100 and 300 °C, so the layer may not form.", "At 200 °C, with the inhibitor at 100 Pa and what it gives off at 0.1 Pa, this layer's free energy is about 2.2 eV a cell above that of the clean face, by r²SCAN+rVV10 and a lone molecule's thermal terms. So it would fill only with more of the inhibitor, or less of that gas."]}}, "ZrO₂": {"form": "a layer of SiC₃H₉ from SiMe₃(NMe₂), held by Si–O bonds, in place of some of the face's H (SiMe₃(NMe₂) + H* → SiC₃H₉* + C₂H₇N)", "molecules_in_the_cell": 4, "molecules_per_nm2": 3.0, "height_Å": 3.7, "bonds_to_the_face": {"Si–O": {"for_each_molecule": 1.0, "mean_Å": 1.64}}, "share_of_the_face_hidden_from_above": 0.92, "widest_opening_from_above_Å": 1.2, "widest_opening_with_one_missing_Å": 5.7, "face's_protons_left_in_the_cell": {"O–H": 2}, "energy_of_adding_the_first_eV": {"r²SCAN+rVV10": -1.03, "rev-vdW-DF2": -0.87, "optB88-vdW": -1.01, "HSE06-D3(BJ)": -1.18, "ωB97M-V": -1.08, "spread": "0.31 eV (30%)"}, "loss_by_heat": {"equation": "C₃H₉OSi* + H* → C₃H₁₀OSi", "note": "In r²SCAN+rVV10 its top is crossed far faster than this, and the rate is set by the escape of what leaves.", "reaction_energy_with_the_by_product_adsorbed_eV": {"r²SCAN+rVV10": 0.59, "rev-vdW-DF2": 0.46, "optB88-vdW": 0.47, "HSE06-D3(BJ)": 0.58, "ωB97M-V": 0.67, "spread": "0.21 eV (36%)"}, "reaction_energy_with_the_by_product_in_the_gas_eV": {"r²SCAN+rVV10": 2.0, "rev-vdW-DF2": 1.71, "optB88-vdW": 1.99, "HSE06-D3(BJ)": 2.18, "ωB97M-V": 2.18, "spread": "0.47 eV (24%)"}, "vibrations": "calculated", "log10_rate_per_molecule_per_second": {"r²SCAN+rVV10": [-4.1, 0.2, 3.1], "rev-vdW-DF2": [-0.7, 3.0, 5.5], "optB88-vdW": [-4.1, 0.2, 3.2], "HSE06-D3(BJ)": [-6.3, -1.6, 1.6], "ωB97M-V": [-6.3, -1.6, 1.6], "spread": [5.6, 4.6, 3.9]}, "notes_on_the_results": {"doubts": ["The step C₃H₉OSi* + H* → C₃H₁₀OSi uses up a cell's 2 remaining acidic H, so by itself it can take at most 2 of its 4 molecules, and only thins the layer."]}}, "loss_by_H₂O": {"equation": "C₃H₉OSi* + H₂O → C₃H₁₀OSi + OH*", "doubts": ["Some of these results are doubtful; see the notes after them."], "reaction_energy_with_the_by_product_in_the_gas_eV": {"r²SCAN+rVV10": 0.72, "rev-vdW-DF2": 0.62, "optB88-vdW": 0.83, "HSE06-D3(BJ)": 0.94, "ωB97M-V": 0.86, "spread": "0.32 eV (44%)"}, "vibrations": "calculated", "log10_rate_per_molecule_per_second": {"r²SCAN+rVV10": [-0.1, 1.0, 1.1], "rev-vdW-DF2": [-0.6, -0.3, -0.1], "optB88-vdW": [-1.4, -0.2, 0.1], "HSE06-D3(BJ)": [-2.7, -0.9, -0.3], "ωB97M-V": [-1.8, -0.2, 0.2], "spread": [2.6, 1.9, 1.4]}, "notes_on_the_results": {"doubts": ["A stretch of its way has no located saddle, and a higher one may lie there."]}}}}, "precursor_on_a_full_layer": {"Cu(111)": "It wasn't calculated, since this layer isn't shown to stay at any of these temperatures, by any of the methods.", "ZrO₂": {"note": "These take the layer as given, though r²SCAN+rVV10 doesn't show it to stay at 250 or 350 °C.", "cell": "1.33 nm², with 174 atoms in the slab and its layer, 1×1 k-points and a cutoff of 540 eV", "whole_molecule": {"held_by": "no bond or hydrogen bond, going by distances", "shortest_distances_Å": {"its Zr to an inhibitor's H": 3.3}, "height_of_its_Zr_above_the_undisturbed_layer's_highest_heavy_atom_Å": 3.1, "bader_charge_of_the_bound_molecule_e": 0.02, "binding_energy_eV": {"r²SCAN+rVV10": -0.71, "rev-vdW-DF2": -0.63, "optB88-vdW": -0.93, "HSE06-D3(BJ)": -0.8, "ωB97M-V": -0.8, "spread": "0.30 eV (42%)"}, "vibrations": "estimated", "desorption": {"log10_rate_constant_per_second": {"r²SCAN+rVV10": [11.8, "at once", "at once"], "rev-vdW-DF2": [12.8, "at once", "at once"], "optB88-vdW": [9.2, 11.1, 12.3], "HSE06-D3(BJ)": [10.8, 12.4, "at once"], "ωB97M-V": [10.7, 12.3, "at once"], "spread": [3.6, null, null]}}}, "other_reactions": [{"equation": "O–H* + Zr(NMe₂)₄ → O–Zr(NMe₂)₃* + HNMe₂", "doubts": ["Its way in between the inhibitors wasn't followed all the way from the gas, and may have a higher point.", "Some of these results are doubtful; see the notes after them."], "r²SCAN+rVV10": {"reaction_energy_with_the_by_product_in_the_gas_eV": 1.38}, "notes_on_the_results": {"doubts": ["It rises to its products, with no saddle.", "Other bonds changed too, or an inhibitor was pushed up, and the energies include that."]}}]}}, "precursor_on_a_layer_with_one_molecule_missing": {"Cu(111)": "It wasn't calculated, since this layer isn't shown to stay at any of these temperatures, by any of the methods.", "ZrO₂": {"note": "These take the layer as given, though r²SCAN+rVV10 doesn't show it to stay at 250 or 350 °C.", "cell": "1.33 nm², with 162 atoms in the slab and its layer, 1×1 k-points and a cutoff of 540 eV", "doubts": ["Some of these results are doubtful; see the notes after them."], "whole_molecule": {"held_by": "bonding of its Zr to the face's O, bonding of its N to the face's Zr and bonding of its C to the face's Zr", "shortest_distances_Å": {"its C to the face's Zr": 2.8, "its N to the face's Zr": 2.34, "its Zr to the face's O": 2.21}, "height_of_its_Zr_above_the_undisturbed_layer's_highest_heavy_atom_Å": -0.6, "bader_charge_of_the_bound_molecule_e": 0.09, "binding_energy_eV": {"r²SCAN+rVV10": -1.22, "rev-vdW-DF2": -0.73, "optB88-vdW": -1.23, "HSE06-D3(BJ)": -1.34, "ωB97M-V": -1.48, "spread": "0.75 eV (61%)"}, "vibrations": "estimated", "desorption": {"log10_rate_constant_per_second": {"r²SCAN+rVV10": [11.1, "at once", "at once"], "rev-vdW-DF2": ["at once", "at once", "at once"], "optB88-vdW": [11.0, "at once", "at once"], "HSE06-D3(BJ)": [9.6, 12.4, "at once"], "ωB97M-V": [8.0, 11.1, "at once"]}}}, "fastest_reaction_by_r²SCAN+rVV10_at_250_C": {"equation": "O–H* + Zr(NMe₂)₄ → O–Zr(NMe₂)₃* + HNMe₂", "doubts": ["Some of these results are doubtful; see the notes after them."], "sort": "exchange of its NMe₂ with the face's O–H", "lengths_at_its_top_Å": {"O–H, parting": 0.99, "H–N, forming": 1.81, "Zr–O, forming": 2.21}, "reaction_energy_with_the_by_product_in_the_gas_eV": {"r²SCAN+rVV10": -1.02, "rev-vdW-DF2": -0.81, "optB88-vdW": -1.17, "HSE06-D3(BJ)": -1.34, "ωB97M-V": -1.19, "spread": "0.53 eV (52%)"}, "desorption_barrier_of_the_by_product_eV": {"r²SCAN+rVV10": 0.78, "rev-vdW-DF2": 0.63, "optB88-vdW": 0.78, "HSE06-D3(BJ)": 0.69, "ωB97M-V": 0.89, "spread": "0.26 eV (33%)"}, "vibrations": "calculated and estimated", "log10_prefactor_per_second_at_250_C": 14.3, "notes_on_the_results": {"doubts": ["Its saddle wasn't followed down to the reactants and the products.", "Other bonds changed too, or an inhibitor was pushed up, and the energies include that."]}}, "other_reactions": [{"doubts": ["Its top is a structure with a sum of its reacting bonds' lengths held where, in DFT's own scan along that, the force on its spring changed sign.", "Some of these results are doubtful; see the notes after them."], "r²SCAN+rVV10": {"reaction_energy_eV": -1.58}, "notes_on_the_results": {"doubts": ["Its top is a constrained structure, and no saddle.", "At 250 °C its product mostly falls back.", "Other bonds changed too, or an inhibitor was pushed up, and the energies include that."]}}], "notes_on_the_results": {"doubts": ["Other bonds changed too, or an inhibitor was pushed up, and the energies include that."]}}}, "comparison": {"about": "These are calculated steps on ideal slabs, and no forecast of whether or where a film grows, even where the methods agree. A rule that we built on such steps called 22 of 50 published cases of selective deposition rightly (44%), where always saying “no selectivity” gets 25. What follows comes from the same states as the rates above. The precursor's uptake is how often an empty site gains it for at least a second. Where the bound molecule stays that long, every collision is assumed to count, less any that a calculated saddle before that state turns back. Otherwise it's the collisions times the chance of its likeliest reaction that leaves its central atom there. It has a range where a product can fall back or carry that atom off, or where the whole molecule, if it ignored its neighbours, would fill most sites but leaves within a second, as the further step that uses that state up takes a second or no time. Where r²SCAN+rVV10 has a by-product leave within that second, its calculated exit is the further step, and gives no range. By our own criterion the inhibitor stays where a lone molecule takes the layer's form within 100 s at 100 Pa, and then can't return to the gas within a second. A form that loses an H to a metal, or an acidic one to a bare metallic nitride's N or a metal's adsorbed O (whose hop to the metal is assumed), stays instead unless it's over 0.2 eV uphill in free energy, with that H adsorbed or gone as H₂ at 0.1 Pa, and always where we lack the H's energy. The layer is then taken to be complete, unless heat removes one of its molecules, or takes one over the top of a scission on a metal (other than a β hydrogen's), within a second, which may only thin it, and the precursor then has no rate. Nor has it where a form that wouldn't last crosses such a top, or loses one of two fragments other than H, sooner than it returns to the gas. Otherwise, where no form stays the surface is taken to be clean, though a few molecules may still break there, and where only another form does, whose layer wasn't calculated, the precursor has no rate. A layer is full by our own cut-off on what a further molecule gains, and a missing molecule's site is as it was before the inhibitor came. Further bonds, cross-links and reactions of a molecule's leftover ligands are left out, and only a few sorts of loss were searched. A form that has given off a by-product is assumed not to return, though on a hydroxylated oxide it might, by taking a neighbouring OH's proton.", "the_inhibitor's_fate": {"Cu(111)": {"r²SCAN+rVV10": ["doesn't stay", "doesn't stay", "doesn't stay"], "rev-vdW-DF2": ["doesn't stay", "doesn't stay", "doesn't stay"], "optB88-vdW": ["doesn't stay", "doesn't stay", "doesn't stay"]}, "ZrO₂": {"r²SCAN+rVV10": ["stays", "is thinned by heat", "is thinned by heat"], "rev-vdW-DF2": ["stays", "is thinned by heat", "is thinned by heat"], "optB88-vdW": ["stays", "is thinned by heat", "is thinned by heat"], "HSE06-D3(BJ)": ["stays", "stays", "is thinned by heat"], "ωB97M-V": ["stays", "stays", "is thinned by heat"]}}, "log10_of_the_precursor's_uptake_on_Cu(111)_over_that_on_ZrO₂": {"without the inhibitor": {"r²SCAN+rVV10": [0.0, 0.0, 0.0], "rev-vdW-DF2": [-0.1, -1.1, -2.2], "optB88-vdW": [0.0, -0.1, -0.9], "spread": [0.1, 1.1, 2.2]}}, "at_250_C": {"the inhibitor": "By r²SCAN+rVV10, on Cu(111) the inhibitor doesn't stay, and on ZrO₂ it is thinned by heat. On ZrO₂ heat removes a better-held molecule of the layer in about 10^0 s (C₃H₉OSi* + H* → C₃H₁₀OSi, +2.0 eV), but that uses up the acidic H, and so only thins it. What that leaves can differ from the calculated gap. On ZrO₂ H₂O removes a better-held molecule of the layer in very roughly 10^-1 s (C₃H₉OSi* + H₂O → C₃H₁₀OSi + OH*, +0.7 eV). What that leaves can differ from the calculated gap. By HSE06-D3(BJ) and ωB97M-V, on ZrO₂ it stays.", "without the inhibitor": "By r²SCAN+rVV10, on Cu(111) the precursor is taken up by reacting (Zr(NMe₂)₄ → C₈H₂₃N₄Zr* + H*, by C–H scission), at about 10^4 s⁻¹. On Cu(111) that holds only if the H that it loses doesn't return. On ZrO₂ the precursor binds by 3.1 eV and stays, and is assumed to be taken up at every collision, which is an upper limit, as any barrier on its way in is left out. On ZrO₂ the face has to rearrange to reach its bound state. Its calculated uptake is within tenfold on the two by r²SCAN+rVV10 and optB88-vdW, but at least tenfold faster on ZrO₂ by rev-vdW-DF2. It's over 1 s⁻¹ on both by all 3 methods."}}, "run_times": {"about": "Measured hours of all the calculations that this pair draws on, most of which other records share. A card is a GPU.", "programs": ["dft", "dft", "PET-MAD-S 1.6.0", "simple-dftd3 1.7"], "r²SCAN+rVV10": {"core_hours": 1373.58}, "rev-vdW-DF2": {"core_hours": 81.88}, "optB88-vdW": {"core_hours": 100.6}, "HSE06-D3(BJ)": {"core_hours": 134.27, "card_hours": 0.19}, "ωB97M-V": {"core_hours": 306.22, "card_hours": 0.47}, "searches, and other runs": {"core_hours": 741.49, "card_hours": 0.3}}}